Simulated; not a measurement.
{"material": "V₃Ir on AlGaSb₂(110)", "family": "metallic compounds on III–V and II–VI semiconductors", "design": {"semiconductor": "AlGaSb2", "face": "(110)", "contact": "V3Ir"}, "name": "V₃Ir on AlGaSb₂(110)", "semiconductor": "AlGaSb2", "semiconductor_face": "(110)", "contact": "V3Ir", "contact_structure": "relaxed from COD 1523683", "contact_space_group": "Pm-3n", "spin": "none, so any magnetic order is left out", "terminating_element": null, "segregated_element": null, "method": "Periodic cells of alternating semiconductor and contact, each with two interfaces and its own orientation of the contact, which takes the strain. The learned potential PET-MAD chose each cell's endings and arrangement. Our DFT code then relaxed all but the semiconductor's middle in r²SCAN (PAW, 480 eV). A barrier joins r²SCAN's Fermi level to the bulk's HSE06 band edges through the electrostatic potential in that middle, with spin–orbit coupling in the valence edge. It and the interface energy are means of the cell's two interfaces. The interface energy is against the bulk semiconductor and the strained contact, whose strain energy is the learned potential's, at the chemical potentials given, which are in the middle of any range that is left free, and against the pure element for any added atoms. That with no reservoir has each cell at the potentials that favour it least, of those that the two crystals allow with the difference between the two mixed elements held as given. A relaxation has settled once its forces are under 0.12 eV/Å and the next step promises under 0.03 eV, or once they are under 0.35 eV/Å and two steps have gained under 0.03 eV.", "check_against_measurements": {"summary": "This method failed its comparison with measurements on such contacts. Against 47 published barriers of cleanly laid contacts on III–V crystals, nearly all pure metals and two on an antimony-covered face, it was 0.30 eV off (root mean square), and 0.19 eV too low on average. The difference between two contacts on one crystal was 0.22 eV off, which is worse than the 0.17 eV of predicting none, though the difference between two semiconductors under one metal did beat that. These compounds, the ordered alloys and interface energies are unchecked. So these values are this method's, and aren't known to be a real contact's.", "properties": {}}, "notes": ["with one cell, the barrier is that of the arrangement found, and another search could give a different one", "every interface is clean and at 0 K; the search lets the outer 3 to 4 Å of each crystal mix, which for a reactive metal can take up most or all of the contact, as that may be only 11 Å thick", "the search is short and can miss the lowest arrangement, and the barriers have no image lowering or band bending", "the k-mesh is shifted to leave out the zone's centre, so states at a band's very edge aren't sampled; a negative barrier means that the Fermi level lies in the band, and its size is rough", "VASP supplied the band edges' small steps from the k-mesh to the true extrema, and the spin–orbit shift", "the two mixed elements' chemical potentials differ as the energies of formation of AlSb and GaSb do, or as nearly as the contact allows", "AlGaSb₂ is an ordered crystal, which stands for the alloy with equal parts", "a parent compound's calculated gap is 0.2 to 0.4 eV too narrow, so this crystal's is probably narrower than the real alloy's"], "electron_barrier_eV": 0.49, "hole_barrier_eV": 0.36, "hse06_band_gap_eV": 0.85, "interface_energy_J_per_m2": 0.94, "interface_energy_with_no_reservoir_J_per_m2": 1.42, "values_are": "means over the cells", "cells_without_a_result": 0, "barrier_standard_error_eV": 0.14, "barrier_standard_error_is": "from the 0.14 eV by which such a contact's cells usually scatter", "chemical_potentials_against_the_elements_eV": {"Al": -0.3, "Ga": -0.23, "Sb": -0.23, "V": -0.38, "Ir": -1.13}, "cells": [{"contact_face": "(110)", "contact_strains_percent": [5.8, 5.6], "area_angstrom2": 107.2, "formula": "Al29Ga24Ir30Sb53V73", "electron_barrier_eV": 0.49, "hole_barrier_eV": 0.36, "interface_energy_J_per_m2": 0.94, "rough_electron_barriers_at_the_semiconductors_upper_and_lower_faces_from_the_field_in_its_middle_eV": [0.54, 0.44], "k_mesh": [4, 2, 1], "largest_force_eV_per_angstrom": 0.094, "relaxation_settled": true, "thickest_mixed_layer_angstrom": 0.0, "contact_atoms": 103, "contact_atoms_over_3.6_angstrom_from_the_semiconductors": 66, "structure_from_the_learned_potential": {"lattice_angstrom": [[8.716, 0.0, 0.0], [0.0, 12.304, 0.0], [-4.027, 6.03, 42.098]], "species": ["Ir", "Ir", "Ir", "Ir", "Ir", "Ir", "V", "V", "V", "V", "V", "V", "V", "V", "V", "V", "V", "V", "V", "V", "V", "V", "V", "V", "Ir", "Ir", "Ir", "Ir", "Ir", "Ir", "Al", "Al", "Sb", "Sb", "Sb", "Al", "Al", "Sb", "Sb", "Sb", "Sb", "Ga", "Sb", "Ga", "Ga", "Sb", "Ga", "Al", "Sb", "Al", "Al", "Sb", "Sb", "Sb", "Al", "Sb", "Ga", "Sb", "Sb", "Sb", "Ga", "Ga", "Ga", "Sb", "Al", "Sb", "Al", "Sb", "Al", "Sb", "Al", "Ga", "Sb", "Ga", "Sb", "Ga", "Sb", "Ga", "Sb", "Sb", "Al", "Sb", "Al", "Sb", "Al", "Sb", "Al", "Ga", "Sb", "Ga", "Sb", "Ga", "Sb", "Ga", "Sb", "Sb", "Al", "Sb", "Al", "Sb", "Al", "Sb", "Al", "Ga", "Sb", "Ga", "Sb", "Ga", "Sb", "Ga", "Sb", "Sb", "Al", "Sb", "Sb", "Al", "Al", "Al", "Sb", "Ga", "Ga", "Sb", "Ga", "Sb", "Sb", "Sb", "Ga", "Sb", "Sb", "Al", "Al", "Sb", "Sb", "Al", "Al", "Al", "V", "Ir", "Ir", "Ir", "Ir", "Ir", "Ir", "V", "V", "V", "V", "V", "V", "V", "V", "V", "V", "V", "V", "V", "V", "V", "V", "V", "V", "Ir", "Ir", "Ir", "Ir", "Ir", "Ir", "V", "V", "V", "V", "V", "V", "V", "V", "V", "V", "V", "V", "V", "V", "V", "V", "V", "V", "Ir", "Ir", "Ir", "Ir", "Ir", "Ir", "V", "V", "V", "V", "V", "V", "V", "V", "V", "V", "V", "V", "V", "V", "V", "V", "V", "V"], "cartesian_positions_angstrom": [[8.162, 8.856, -18.965], [6.699, 4.74, -18.957], [3.794, 8.86, -18.953], [2.353, 4.752, -18.94], [5.283, 0.659, -18.936], [0.892, 0.642, -18.929], [5.982, 7.31, -18.197], [3.085, 2.165, -18.162], [0.115, 6.262, -18.152], [5.963, 10.415, -18.118], [3.1, 11.442, -18.11], [0.199, 3.234, -18.1], [6.049, 2.688, -17.386], [4.529, 4.729, -17.382], [3.045, 6.818, -17.367], [1.613, 8.857, -17.331], [0.152, 10.883, -17.303], [7.443, 0.668, -17.263], [7.372, 8.275, -16.637], [1.746, 1.111, -16.56], [4.488, 9.417, -16.565], [1.669, 4.324, -16.53], [4.564, 0.213, -16.507], [7.309, 5.236, -16.498], [0.857, 6.802, -15.915], [5.157, 6.932, -15.872], [3.838, 2.7, -15.814], [2.325, 10.861, -15.81], [6.723, 10.786, -15.756], [8.315, 2.611, -15.747], [2.981, 7.963, -14.88], [6.043, 1.91, -14.795], [8.728, 0.073, -14.68], [0.298, 9.256, -14.669], [4.766, 4.768, -14.414], [1.871, 2.704, -14.315], [5.983, 8.728, -14.325], [0.009, 4.839, -14.184], [4.443, 11.148, -14.135], [2.346, 7.638, -12.171], [6.43, 1.677, -12.054], [4.421, 5.999, -11.934], [6.518, 7.656, -11.937], [0.077, 6.238, -11.893], [8.639, 0.22, -11.894], [2.151, 1.657, -11.868], [4.324, 0.123, -11.743], [2.219, 9.19, -9.94], [0.02, 10.733, -9.921], [6.54, 3.117, -9.803], [6.536, 9.237, -9.806], [8.71, 4.659, -9.766], [4.354, 10.75, -9.734], [4.361, 4.594, -9.714], [2.159, 3.14, -9.693], [2.166, 7.729, -7.679], [0.01, 12.251, -7.67], [6.569, 1.527, -7.657], [6.543, 7.713, -7.623], [2.168, 1.514, -7.604], [4.35, 6.202, -7.595], [8.715, 6.182, -7.594], [4.368, 0.023, -7.59], [8.716, 10.772, -5.448], [6.537, 9.228, -5.448], [8.716, 4.62, -5.448], [6.537, 3.076, -5.448], [4.358, 10.772, -5.448], [2.179, 9.228, -5.448], [4.358, 4.62, -5.448], [2.179, 3.076, -5.448], [8.716, 0.0, -3.269], [6.537, 7.684, -3.269], [8.716, 6.152, -3.269], [6.537, 1.532, -3.269], [4.358, 0.0, -3.269], [2.179, 7.684, -3.269], [4.358, 6.152, -3.269], [2.179, 1.532, -3.269], [8.716, 10.772, -1.09], [6.537, 9.228, -1.09], [8.716, 4.62, -1.09], [6.537, 3.076, -1.09], [4.358, 10.772, -1.09], [2.179, 9.228, -1.09], [4.358, 4.62, -1.09], [2.179, 3.076, -1.09], [8.716, 0.0, 1.09], [6.537, 7.684, 1.09], [8.716, 6.152, 1.09], [6.537, 1.532, 1.09], [4.358, 0.0, 1.09], [2.179, 7.684, 1.09], [4.358, 6.152, 1.09], [2.179, 1.532, 1.09], [8.716, 10.772, 3.269], [6.537, 9.228, 3.269], [8.716, 4.62, 3.269], [6.537, 3.076, 3.269], [4.358, 10.772, 3.269], [2.179, 9.228, 3.269], [4.358, 4.62, 3.269], [2.179, 3.076, 3.269], [8.716, 0.0, 5.448], [6.537, 7.684, 5.448], [8.716, 6.152, 5.448], [6.537, 1.532, 5.448], [4.358, 0.0, 5.448], [2.179, 7.684, 5.448], [4.358, 6.152, 5.448], [2.179, 1.532, 5.448], [4.373, 4.502, 7.519], [2.24, 9.311, 7.524], [0.014, 10.75, 7.589], [8.716, 4.555, 7.611], [6.544, 2.999, 7.64], [6.488, 9.29, 7.651], [2.168, 3.031, 7.684], [4.329, 10.882, 7.726], [4.545, 6.165, 9.506], [0.137, 6.28, 9.599], [2.37, 7.69, 9.592], [8.71, 0.091, 9.659], [6.361, 1.359, 9.739], [6.651, 7.704, 9.848], [1.928, 1.889, 10.132], [4.019, 12.245, 10.155], [0.468, 10.827, 11.866], [4.767, 4.839, 11.876], [2.227, 8.63, 12.062], [6.509, 2.516, 12.076], [0.471, 5.87, 12.355], [6.038, 10.421, 12.419], [3.459, 11.451, 12.613], [6.415, 7.457, 12.621], [3.25, 1.972, 12.688], [0.613, 2.951, 12.758], [7.054, 4.603, 13.451], [8.658, 8.581, 13.466], [2.651, 4.502, 13.502], [1.242, 0.54, 13.512], [5.474, 0.662, 13.534], [4.178, 8.755, 13.532], [7.852, 2.069, 14.283], [7.794, 11.3, 14.278], [4.812, 6.236, 14.277], [4.894, 3.16, 14.298], [1.994, 7.121, 14.321], [1.951, 10.212, 14.342], [7.76, 6.659, 15.002], [6.384, 8.735, 15.057], [0.474, 4.597, 15.081], [3.384, 0.531, 15.084], [4.858, 10.796, 15.103], [1.957, 2.593, 15.125], [6.337, 1.042, 15.849], [6.313, 4.136, 15.855], [0.503, 9.229, 15.853], [3.413, 5.159, 15.872], [0.502, 12.31, 15.882], [3.406, 8.196, 15.878], [5.607, 6.694, 16.665], [1.221, 6.661, 16.679], [7.043, 10.784, 16.678], [4.148, 2.578, 16.683], [2.678, 10.772, 16.684], [8.494, 2.577, 16.708], [4.867, 0.019, 17.492], [7.791, 8.221, 17.472], [1.984, 4.135, 17.499], [4.848, 9.225, 17.478], [7.752, 5.133, 17.485], [1.938, 1.02, 17.496], [1.957, 8.718, 18.296], [4.866, 4.637, 18.293], [7.759, 0.521, 18.297], [3.415, 6.678, 18.295], [6.311, 2.58, 18.295], [0.501, 10.771, 18.298], [3.396, 11.278, 19.098], [6.294, 7.174, 19.108], [0.481, 3.078, 19.116], [6.345, 10.28, 19.108], [0.532, 6.184, 19.118], [3.438, 2.084, 19.11], [4.139, 8.727, 19.913], [7.042, 4.632, 19.916], [1.225, 0.523, 19.91], [8.495, 8.722, 19.91], [2.689, 4.634, 19.921], [5.59, 0.525, 19.911], [1.985, 10.281, 20.715], [4.888, 6.185, 20.72], [7.785, 2.08, 20.717], [1.941, 7.173, 20.727], [4.843, 3.083, 20.715], [7.739, 11.269, 20.714], [7.77, 6.676, 21.538], [1.95, 2.59, 21.522], [4.863, 10.77, 21.531], [0.504, 4.634, 21.537], [3.405, 0.527, 21.513], [6.312, 8.723, 21.535], [0.479, 9.228, 22.332], [3.402, 5.133, 22.357], [6.285, 1.026, 22.333], [3.454, 8.222, 22.359], [6.332, 4.138, 22.345], [0.517, 0.026, 22.33]]}, "structure_relaxed_in_r2scan": {"lattice_angstrom": [[8.716, 0.0, 0.0], [0.0, 12.304, 0.0], [-4.012, 6.005, 42.04]], "species": ["Ir", "Ir", "Ir", "Ir", "Ir", "Ir", "V", "V", "V", "V", "V", "V", "V", "V", "V", "V", "V", "V", "V", "V", "V", "V", "V", "V", "Ir", "Ir", "Ir", "Ir", "Ir", "Ir", "Al", "Al", "Sb", "Sb", "Sb", "Al", "Al", "Sb", "Sb", "Sb", "Sb", "Ga", "Sb", "Ga", "Ga", "Sb", "Ga", "Al", "Sb", "Al", "Al", "Sb", "Sb", "Sb", "Al", "Sb", "Ga", "Sb", "Sb", "Sb", "Ga", "Ga", "Ga", "Sb", "Al", "Sb", "Al", "Sb", "Al", "Sb", "Al", "Ga", "Sb", "Ga", "Sb", "Ga", "Sb", "Ga", "Sb", "Sb", "Al", "Sb", "Al", "Sb", "Al", "Sb", "Al", "Ga", "Sb", "Ga", "Sb", "Ga", "Sb", "Ga", "Sb", "Sb", "Al", "Sb", "Al", "Sb", "Al", "Sb", "Al", "Ga", "Sb", "Ga", "Sb", "Ga", "Sb", "Ga", "Sb", "Sb", "Al", "Sb", "Sb", "Al", "Al", "Al", "Sb", "Ga", "Ga", "Sb", "Ga", "Sb", "Sb", "Sb", "Ga", "Sb", "Sb", "Al", "Al", "Sb", "Sb", "Al", "Al", "Al", "V", "Ir", "Ir", "Ir", "Ir", "Ir", "Ir", "V", "V", "V", "V", "V", "V", "V", "V", "V", "V", "V", "V", "V", "V", "V", "V", "V", "V", "Ir", "Ir", "Ir", "Ir", "Ir", "Ir", "V", "V", "V", "V", "V", "V", "V", "V", "V", "V", "V", "V", "V", "V", "V", "V", "V", "V", "Ir", "Ir", "Ir", "Ir", "Ir", "Ir", "V", "V", "V", "V", "V", "V", "V", "V", "V", "V", "V", "V", "V", "V", "V", "V", "V", "V"], "cartesian_positions_angstrom": [[8.151, 8.891, -18.94], [6.694, 4.773, -18.922], [3.772, 8.89, -18.924], [2.357, 4.778, -18.911], [5.272, 0.692, -18.903], [0.885, 0.669, -18.904], [5.976, 7.329, -18.198], [3.086, 2.194, -18.148], [0.106, 6.279, -18.158], [5.947, 10.444, -18.112], [3.094, 11.457, -18.117], [0.177, 3.277, -18.087], [6.048, 2.754, -17.329], [4.513, 4.772, -17.355], [3.033, 6.85, -17.35], [1.605, 8.868, -17.277], [0.129, 10.896, -17.259], [7.421, 0.688, -17.224], [7.404, 8.328, -16.608], [1.699, 1.116, -16.553], [4.418, 9.413, -16.533], [1.684, 4.378, -16.522], [4.588, 0.251, -16.472], [7.254, 5.215, -16.401], [0.786, 6.782, -15.888], [5.194, 6.982, -15.876], [3.807, 2.682, -15.818], [2.345, 10.958, -15.814], [6.67, 10.81, -15.758], [8.325, 2.647, -15.748], [2.954, 7.838, -14.878], [6.069, 1.875, -14.806], [8.737, 0.066, -14.7], [0.344, 9.268, -14.669], [4.918, 4.758, -14.486], [1.852, 2.704, -14.316], [5.992, 8.761, -14.312], [0.052, 4.843, -14.154], [4.434, 11.126, -14.135], [2.367, 7.599, -12.166], [6.409, 1.677, -12.064], [4.464, 5.95, -11.992], [6.529, 7.649, -11.946], [0.083, 6.238, -11.868], [8.622, 0.217, -11.921], [2.15, 1.628, -11.886], [4.323, 0.093, -11.772], [2.218, 9.169, -9.951], [0.018, 10.73, -9.934], [6.541, 3.101, -9.8], [6.535, 9.223, -9.81], [8.712, 4.652, -9.753], [4.35, 10.744, -9.741], [4.368, 4.594, -9.73], [2.167, 3.124, -9.713], [2.17, 7.715, -7.675], [0.016, 12.24, -7.682], [6.571, 1.507, -7.65], [6.542, 7.7, -7.62], [2.168, 1.506, -7.607], [4.353, 6.189, -7.607], [8.718, 6.178, -7.592], [4.366, 0.013, -7.601], [8.716, 10.772, -5.448], [6.537, 9.228, -5.448], [8.716, 4.62, -5.448], [6.537, 3.076, -5.448], [4.358, 10.772, -5.448], [2.179, 9.228, -5.448], [4.358, 4.62, -5.448], [2.179, 3.076, -5.448], [8.716, 0.0, -3.269], [6.537, 7.684, -3.269], [8.716, 6.152, -3.269], [6.537, 1.532, -3.269], [4.358, 0.0, -3.269], [2.179, 7.684, -3.269], [4.358, 6.152, -3.269], [2.179, 1.532, -3.269], [8.716, 10.772, -1.09], [6.537, 9.228, -1.09], [8.716, 4.62, -1.09], [6.537, 3.076, -1.09], [4.358, 10.772, -1.09], [2.179, 9.228, -1.09], [4.358, 4.62, -1.09], [2.179, 3.076, -1.09], [8.716, 0.0, 1.09], [6.537, 7.684, 1.09], [8.716, 6.152, 1.09], [6.537, 1.532, 1.09], [4.358, 0.0, 1.09], [2.179, 7.684, 1.09], [4.358, 6.152, 1.09], [2.179, 1.532, 1.09], [8.716, 10.772, 3.269], [6.537, 9.228, 3.269], [8.716, 4.62, 3.269], [6.537, 3.076, 3.269], [4.358, 10.772, 3.269], [2.179, 9.228, 3.269], [4.358, 4.62, 3.269], [2.179, 3.076, 3.269], [8.716, 0.0, 5.448], [6.537, 7.684, 5.448], [8.716, 6.152, 5.448], [6.537, 1.532, 5.448], [4.358, 0.0, 5.448], [2.179, 7.684, 5.448], [4.358, 6.152, 5.448], [2.179, 1.532, 5.448], [4.374, 4.519, 7.532], [2.238, 9.305, 7.537], [0.01, 10.757, 7.59], [8.724, 4.57, 7.615], [6.552, 3.008, 7.646], [6.492, 9.282, 7.665], [2.171, 3.035, 7.677], [4.33, 10.889, 7.725], [4.532, 6.157, 9.544], [0.144, 6.249, 9.647], [2.362, 7.69, 9.62], [8.704, 0.091, 9.666], [6.355, 1.37, 9.742], [6.65, 7.687, 9.854], [1.931, 1.879, 10.105], [4.04, 12.232, 10.151], [0.47, 10.875, 11.894], [4.756, 4.88, 11.927], [2.197, 8.669, 12.07], [6.474, 2.54, 12.084], [0.464, 5.842, 12.371], [6.013, 10.394, 12.445], [3.451, 11.496, 12.62], [6.434, 7.469, 12.613], [3.229, 1.972, 12.682], [0.617, 2.912, 12.728], [7.058, 4.569, 13.484], [8.664, 8.626, 13.486], [2.652, 4.498, 13.543], [1.221, 0.558, 13.554], [5.518, 0.686, 13.564], [4.145, 8.679, 13.571], [7.864, 2.062, 14.279], [7.787, 11.315, 14.282], [4.853, 6.268, 14.288], [4.841, 3.134, 14.312], [1.953, 7.107, 14.313], [1.983, 10.237, 14.358], [7.759, 6.672, 14.983], [6.38, 8.775, 15.027], [0.479, 4.601, 15.054], [3.364, 0.534, 15.078], [4.851, 10.798, 15.055], [1.937, 2.595, 15.116], [6.313, 1.041, 15.876], [6.313, 4.15, 15.874], [0.515, 9.236, 15.868], [3.412, 5.162, 15.881], [0.494, 12.321, 15.912], [3.402, 8.218, 15.885], [5.613, 6.709, 16.658], [1.225, 6.664, 16.668], [7.044, 10.781, 16.665], [4.134, 2.583, 16.685], [2.685, 10.784, 16.69], [8.486, 2.581, 16.706], [4.866, 0.011, 17.471], [7.774, 8.214, 17.447], [1.968, 4.13, 17.483], [4.859, 9.246, 17.471], [7.77, 5.155, 17.462], [1.97, 1.028, 17.491], [1.965, 8.724, 18.284], [4.869, 4.639, 18.278], [7.763, 0.518, 18.298], [3.425, 6.677, 18.285], [6.315, 2.588, 18.289], [0.494, 10.774, 18.292], [3.407, 11.287, 19.111], [6.307, 7.184, 19.107], [0.493, 3.092, 19.118], [6.331, 10.274, 19.101], [0.52, 6.185, 19.108], [3.435, 2.077, 19.114], [4.144, 8.722, 19.903], [7.044, 4.639, 19.902], [1.223, 0.529, 19.898], [8.501, 8.726, 19.893], [2.692, 4.641, 19.904], [5.589, 0.525, 19.896], [1.98, 10.27, 20.698], [4.88, 6.188, 20.695], [7.779, 2.075, 20.686], [1.961, 7.182, 20.696], [4.854, 3.093, 20.684], [7.746, 11.275, 20.685], [7.782, 6.686, 21.51], [1.958, 2.597, 21.504], [4.865, 10.77, 21.506], [0.51, 4.643, 21.518], [3.407, 0.528, 21.495], [6.322, 8.728, 21.523], [0.506, 9.234, 22.317], [3.412, 5.154, 22.344], [6.301, 1.033, 22.324], [3.428, 8.221, 22.359], [6.331, 4.134, 22.334], [0.52, 0.019, 22.315]]}}], "notes_on_the_results": {"notes": ["the search could add or remove atoms at the chemical potentials given, as if from a reservoir, and the interface energy includes what that gained; had the two crystals been their only source, with pure elements left over or the alloy's proportions shifted, the same cells would give 1.42 J/m², or less if those elements reacted in turn"]}, "run_times": ["structure search with the learned potential PET-MAD (209 atoms): 1,224 s on 16 vCPUs (AMD EPYC).", "r²SCAN relaxation in our DFT code (209 atoms): 400 s on 60 vCPUs (Intel Xeon).", "r²SCAN single point in our DFT code (209 atoms): 1,270 s on 60 vCPUs (Intel Xeon)."]}